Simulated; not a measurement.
{"formula": "Ca3Zn2Sn3", "space_group": "Cmcm", "property": "electric field gradients and quadrupole couplings", "method": {"name": "r²SCAN", "program": "dft", "known_error": "In our tests on 74 crystals, 83 quadrupole couplings of various elements lay typically 10% from the measured ones, and within 25% four times in five, though small ones can be far off."}, "notes": ["The gradients are for atoms at rest. Vzz is the tensor's principal value of largest size. A coupling is the size of eQVzz/h, for the isotope's tabulated quadrupole moment Q (Stone, IAEA, INDC(NDS)-0833, 2021). A site's number counts its element's sites in the structure's order.", "Spin–orbit coupling is left out, which can move the gradients at and beside Sn. In our tests it moved some heavy elements' by next to nothing, and Bi's in Bi₂Se₃ by over half."], "caution": "Some of these results are doubtful; see the notes after them.", "values": {"sites": {"Ca1": {"Vzz_1e21_V_per_m2": 1.3, "asymmetry": 0.19, "isotope": "43Ca", "quadrupole_coupling_size_MHz": 1.28, "highest_NQR_line_MHz": 0.273}, "Ca2": {"Vzz_1e21_V_per_m2": 1.61, "asymmetry": 0.2, "isotope": "43Ca", "quadrupole_coupling_size_MHz": 1.59, "highest_NQR_line_MHz": 0.339}, "Zn": {"Vzz_1e21_V_per_m2": -1.43, "asymmetry": 0.26, "Vzz_axis": "towards a neighbouring Sn", "isotope": "67Zn", "quadrupole_coupling_size_MHz": 4.22, "highest_NQR_line_MHz": 1.25}, "Sn1": {"Vzz_1e21_V_per_m2": -13.5, "asymmetry": 0.37}, "Sn2": {"Vzz_1e21_V_per_m2": 12.9, "asymmetry": 0.6}}}, "structure": {"cell": {"a": 4.716, "b": 11.197, "c": 15.426}, "sites": [["Ca", "4c", 0, 0.1387, 0.25], ["Ca", "8f", 0, 0.4123, 0.1096], ["Zn", "8f", 0, 0.2857, 0.5991], ["Sn", "4c", 0, 0.8417, 0.25], ["Sn", "8f", 0, 0.1192, 0.0387]], "relaxed_in": "r²SCAN", "starting_structure": "a calculated one from the Alexandria database"}, "ground_state": {"method": "r²SCAN", "program": "dft", "energy_above_hull_meV_per_atom": 41, "magnetic_order": "none"}, "notes_on_the_results": {"notes": ["At Ca1, Ca2, Sn1 and Sn2, a coarser mesh of k-points may change the gradient by up to a quarter, or by 0.04 × 10²¹ V/m² where it is small."]}, "run_times": {"this_property": ["r²SCAN single point with electric field gradients, 2 runs (16 atoms): 19 s (288 k-points) and 42 s (480 k-points) on 16 vCPUs (Intel Xeon)."]}}